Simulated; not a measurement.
{"material": "amorphous SiO₂/largely crystalline HfO₂ with an oxide layer of 50% Cs and 50% Nb", "family": "dipole layers between amorphous silica and largely crystalline hafnia", "design": {"dopant": "Cs", "codopant": "Nb", "share": 50}, "added_cations_1e14_per_cm2": {"Cs": 3.63, "Nb": 3.63}, "method": "Learned potentials made this structure. NEP89 quenched the two films, and PET-MAD relaxed them, and then, with every mass set to 25 u, melted the middle of the stack at 5000 K, held it at 3200 K for 4.5 ps, cooled it to 1400 K in 9 ps and then to 100 K, and relaxed it. r²SCAN at 500 eV (PAW, Γ point, dipole correction) then relaxed it for up to 12 steps, towards 0.12 eV/Å. Atoms tagged 0 stayed where the potentials put them, and those tagged 2 moved as one body. The undoped stacks' and crystalline oxides' values were calculated beforehand in the DFT code, with the same PAW files. A threshold shift is the vacuum step of a blank, which is the same stack with a layer of HfO₂, less this stack's.", "check_against_measurements": "This method missed its check: for six elements, differences between mean shifts were 0.32 V off, where 0.25 was allowed and predicting no change gives 0.44. That supports a large change's direction, and not its size. The other quantities are unchecked. No measured shift was compared for Cs. No measured shift was compared for Nb.", "limits": "There is no silicon channel, gate metal or fixed charge, and the layer was put at the interface by hand. The potentials have no explicit long-range electrostatics. PET-MAD's energies favour large dipoles more than r²SCAN's do, so it probably exaggerates differences between layers. The slab's free faces can set its gap. The melt's height is fixed by an assumed volume for each oxide, which the added thickness mostly repeats.", "note": "This is one small glass. Its step scatters from glass to glass by 0.6 to 1.2 V, depending on the layer, so only the mean of many is a prediction. A state's shares are as the DFT code divides it among the atoms, and another division would give other shares.", "zero_of_the_shifts": "The blank only adds HfO₂ to HfO₂, which should shift nothing, yet its vacuum step lies 0.26 ± 0.05 V from that of the stack with no layer, for an unknown cause. So the zero of these shifts is unsure by about that much, and those from the blank were mostly more negative than the measured ones.", "threshold_shift_of_all_cells_V": {"mean": -1.12, "standard_error": 0.103, "cells": 126, "mean_from_the_stack_with_no_layer": -0.86}, "r2SCAN": {"vacuum_step_hafnia_less_silica_eV": -1.465, "slab_gap_eV": 2.908, "highest_filled_state_shares": {"Si": 0.05, "O": 0.93, "Hf": 0.0, "Cs": 0.01, "Nb": 0.0}, "lowest_empty_state_shares": {"Si": 0.0, "O": 0.33, "Hf": 0.07, "Cs": 0.0, "Nb": 0.6}, "threshold_shift_V": -0.161, "largest_force_left_eV_per_angstrom": 2.102, "dopants": {"Cs": {"effective_coordination_number": 6.18, "oxygen_bond_angstrom": 3.068, "share_of_its_oxygens_on_Si": 0.55, "share_of_its_oxygens_on_Hf": 0.41}, "Nb": {"effective_coordination_number": 4.58, "oxygen_bond_angstrom": 1.926, "share_of_its_oxygens_on_Si": 0.05, "share_of_its_oxygens_on_Hf": 0.85}}, "Si_O_Si_bridges": 46, "oxygens_on_one_Si": 4, "O_O_bonds": 0}, "structure_from_the_learned_potentials": {"cell_angstrom": [10.5, 10.5, 30.0], "elements": "Si Si O O Si O O Si O Si Si Si O O O O Si Si O O O O Si O O O O O Si O Si O O O O O Si O Si O Si O O O O O O O O O Si O Si Si Si Si O Si O O O O O Si Si O O O O O O Si O O O O O O Hf O O O O O Hf O O Hf O Hf O O Hf O O O Hf Hf O Hf Hf O O Hf O O O O Hf Hf O Hf Hf Hf O O O O Hf O O O O O O O Hf O Hf Hf O O Hf O O O O Hf Hf Hf O Hf O O O Cs Cs Nb O O O O O O O Nb Nb Cs O Cs Nb O O O", "tags": "10011110111001011101001010100101101010011100011111101000111000010011101011221221211222222111112112122221121222212121111222111111212221212121112211111111111111111111", "positions_angstrom": [[7.792, 2.434, 11.402], [10.06, 7.42, 6.253], [2.42, 7.739, 7.391], [3.648, 8.23, 9.744], [2.483, 1.547, 12.001], [0.504, 3.36, 9.448], [6.003, 5.761, 9.956], [6.4, 3.985, 6.799], [5.654, 10.171, 10.62], [5.324, 1.864, 13.224], [8.57, 8.259, 12.874], [7.18, 6.887, 5.947], [9.618, 8.591, 7.305], [5.487, 0.224, 13.25], [2.889, 2.609, 8.315], [0.642, 9.728, 9.957], [0.244, 3.452, 11.055], [7.264, 4.831, 9.518], [6.654, 5.325, 5.857], [0.09, 5.013, 11.512], [2.307, 5.9, 5.596], [6.117, 7.909, 5.216], [4.844, 5.14, 11.006], [0.992, 3.598, 6.79], [4.118, 4.092, 9.972], [8.722, 7.001, 5.387], [10.394, 7.358, 10.389], [6.251, 1.048, 8.363], [8.091, 9.01, 7.67], [8.714, 6.721, 12.313], [3.432, 8.661, 8.242], [2.435, 0.972, 10.462], [4.018, 2.12, 12.283], [0.709, 1.144, 8.237], [7.143, 3.527, 10.446], [4.889, 4.062, 7.369], [9.553, 6.153, 11.024], [2.571, 5.163, 8.07], [4.986, 8.916, 5.841], [1.93, 8.228, 11.764], [1.67, 0.253, 9.24], [9.911, 9.043, 12.318], [0.806, 8.001, 5.349], [0.138, 6.085, 7.014], [6.625, 2.439, 6.218], [7.168, 8.877, 12.362], [7.822, 1.052, 10.583], [9.369, 2.767, 11.661], [1.507, 2.905, 11.89], [8.628, 5.605, 9.851], [3.424, 7.805, 11.257], [2.778, 10.134, 8.234], [0.481, 8.66, 11.129], [1.266, 2.675, 8.124], [3.678, 4.028, 8.436], [6.469, 0.862, 6.738], [3.611, 6.226, 11.294], [5.72, 9.584, 12.144], [6.853, 2.313, 12.725], [7.447, 4.266, 7.998], [7.717, 10.283, 6.682], [4.834, 8.659, 7.447], [3.55, 8.438, 5.154], [6.832, 0.206, 9.648], [1.484, 5.181, 6.844], [7.299, 7.582, 7.432], [5.31, 4.664, 12.414], [7.761, 9.464, 9.167], [2.895, 8.259, 17.787], [5.354, 0.035, 5.814], [4.501, 8.511, 12.246], [2.321, 7.546, 5.776], [10.049, 8.154, 17.131], [10.361, 0.829, 21.109], [3.657, 4.352, 24.794], [6.102, 7.846, 24.842], [5.24, 9.458, 19.04], [6.422, 6.094, 23.03], [7.539, 0.846, 23.31], [2.551, 4.347, 21.212], [3.701, 6.091, 22.834], [2.492, 0.881, 21.286], [4.27, 6.498, 15.709], [8.956, 9.594, 22.833], [7.539, 4.345, 23.316], [8.91, 7.846, 24.791], [3.656, 0.847, 24.785], [2.29, 7.843, 23.312], [6.097, 0.841, 24.835], [1.198, 4.266, 19.6], [5.304, 1.206, 17.88], [2.488, 2.561, 19.308], [9.28, 9.506, 20.67], [3.083, 0.996, 16.65], [8.904, 0.848, 24.786], [1.628, 6.358, 16.807], [0.932, 7.517, 18.421], [10.204, 6.094, 24.419], [7.823, 9.571, 19.259], [2.29, 4.345, 23.316], [4.955, 9.592, 24.414], [6.421, 2.596, 23.028], [1.176, 9.594, 23.032], [6.506, 4.4, 19.131], [7.794, 4.309, 21.119], [6.101, 4.341, 24.846], [0.217, 9.929, 19.06], [8.949, 2.599, 22.834], [4.953, 6.092, 24.422], [2.287, 0.846, 23.314], [3.7, 2.602, 22.835], [9.167, 6.047, 20.631], [7.542, 7.844, 23.315], [3.826, 2.568, 20.797], [1.171, 6.093, 23.025], [5.074, 0.945, 20.726], [4.858, 9.39, 16.066], [7.685, 6.041, 19.208], [4.482, 2.593, 16.622], [8.908, 4.352, 24.792], [3.703, 9.592, 22.829], [1.17, 2.594, 23.024], [7.826, 0.847, 21.15], [7.871, 7.814, 21.12], [3.263, 4.16, 16.976], [10.32, 4.296, 21.033], [6.58, 0.702, 19.388], [5.14, 7.792, 20.876], [10.203, 9.593, 24.421], [3.838, 6.195, 20.659], [0.852, 7.842, 24.842], [0.846, 0.846, 24.843], [4.952, 2.594, 24.421], [2.411, 5.968, 19.246], [0.851, 4.342, 24.842], [5.026, 6.249, 18.814], [3.66, 7.845, 24.784], [3.874, 9.513, 20.72], [10.201, 2.595, 24.419], [6.564, 7.8, 19.344], [8.334, 10.466, 16.506], [9.015, 2.599, 20.723], [6.426, 9.593, 23.022], [8.95, 6.096, 22.833], [5.06, 2.466, 14.717], [0.192, 1.501, 15.218], [2.664, 4.837, 13.774], [3.984, 9.994, 17.432], [7.515, 2.552, 19.239], [5.923, 3.843, 17.364], [10.403, 5.704, 18.921], [10.321, 7.772, 20.339], [8.552, 8.22, 14.49], [4.994, 4.178, 20.43], [0.011, 2.486, 19.175], [3.448, 6.094, 17.204], [8.41, 8.718, 16.389], [2.271, 8.728, 14.625], [2.751, 10.309, 19.216], [6.83, 5.295, 14.661], [1.182, 0.909, 19.706], [1.938, 0.612, 13.13], [7.044, 7.873, 17.31], [2.641, 7.896, 21.138]]}, "structure_after_r2SCAN": {"cell_angstrom": [10.5, 10.5, 30.0], "elements": "Si Si O O Si O O Si O Si Si Si O O O O Si Si O O O O Si O O O O O Si O Si O O O O O Si O Si O Si O O O O O O O O O Si O Si Si Si Si O Si O O O O O Si Si O O O O O O Si O O O O O O Hf O O O O O Hf O O Hf O Hf O O Hf O O O Hf Hf O Hf Hf O O Hf O O O O Hf Hf O Hf Hf Hf O O O O Hf O O O O O O O Hf O Hf Hf O O Hf O O O O Hf Hf Hf O Hf O O O Cs Cs Nb O O O O O O O Nb Nb Cs O Cs Nb O O O", "tags": "10011110111001011101001010100101101010011100011111101000111000010011101011221221211222222111112112122221121222212121111222111111212221212121112211111111111111111111", "positions_angstrom": [[8.027, 2.426, 11.319], [10.06, 7.42, 6.253], [2.42, 7.739, 7.391], [3.742, 8.194, 9.72], [2.613, 1.576, 11.96], [0.527, 3.358, 9.45], [6.113, 5.731, 9.955], [6.4, 3.985, 6.799], [5.832, 10.283, 10.711], [5.487, 1.852, 13.159], [8.816, 8.29, 12.811], [7.18, 6.887, 5.947], [9.618, 8.591, 7.305], [5.605, 0.212, 13.301], [2.889, 2.609, 8.315], [0.765, 9.68, 9.934], [0.365, 3.408, 11.062], [7.436, 4.939, 9.482], [6.654, 5.325, 5.857], [0.005, 4.927, 11.489], [2.307, 5.9, 5.596], [6.117, 7.909, 5.216], [4.971, 5.08, 10.993], [0.992, 3.598, 6.79], [4.165, 4.104, 9.951], [8.722, 7.001, 5.387], [10.74, 7.265, 10.415], [6.251, 1.048, 8.363], [8.091, 9.01, 7.67], [8.848, 6.785, 12.173], [3.432, 8.661, 8.242], [2.479, 1.006, 10.434], [4.164, 2.061, 12.226], [0.709, 1.144, 8.237], [7.654, 3.759, 10.549], [4.889, 4.062, 7.369], [9.694, 6.186, 10.903], [2.571, 5.163, 8.07], [4.986, 8.916, 5.841], [2.171, 8.278, 11.795], [1.701, 0.278, 9.233], [10.137, 9.063, 12.239], [0.806, 8.001, 5.349], [0.138, 6.085, 7.014], [6.625, 2.439, 6.218], [7.424, 9.008, 12.412], [7.997, 1.195, 10.313], [9.607, 2.557, 11.707], [1.678, 2.967, 11.86], [8.746, 5.858, 9.659], [3.636, 7.792, 11.257], [2.778, 10.134, 8.234], [0.729, 8.621, 11.113], [1.266, 2.675, 8.124], [3.678, 4.028, 8.436], [6.469, 0.862, 6.738], [3.819, 6.217, 11.372], [5.93, 9.606, 12.192], [7.031, 2.189, 12.575], [7.447, 4.266, 7.998], [7.717, 10.283, 6.682], [4.834, 8.659, 7.447], [3.55, 8.438, 5.154], [6.913, 0.243, 9.615], [1.484, 5.181, 6.844], [7.299, 7.582, 7.432], [5.499, 4.466, 12.324], [7.778, 9.448, 9.171], [3.987, 7.823, 17.419], [5.354, 0.035, 5.814], [4.766, 8.48, 12.196], [2.321, 7.546, 5.776], [10.929, 7.926, 16.733], [11.537, 0.346, 20.686], [4.818, 3.857, 24.372], [7.263, 7.351, 24.42], [6.397, 8.959, 18.627], [7.583, 5.599, 22.608], [8.7, 0.351, 22.888], [3.668, 3.853, 20.711], [4.862, 5.596, 22.412], [3.64, 0.426, 20.862], [5.175, 5.856, 15.42], [10.117, 9.099, 22.411], [8.701, 3.85, 22.894], [10.071, 7.352, 24.369], [4.817, 0.352, 24.363], [3.452, 7.348, 22.89], [7.258, 0.347, 24.413], [2.42, 3.819, 18.999], [6.247, 0.733, 17.477], [3.759, 2.01, 18.817], [10.397, 9.013, 20.27], [3.957, 0.467, 16.386], [10.065, 0.353, 24.364], [2.553, 6.093, 16.446], [1.845, 7.146, 18.038], [11.365, 5.599, 23.997], [8.99, 8.915, 18.779], [3.452, 3.85, 22.894], [6.116, 9.097, 23.991], [7.582, 2.101, 22.606], [2.337, 9.1, 22.61], [7.597, 3.853, 18.806], [8.952, 3.778, 20.725], [7.262, 3.846, 24.423], [1.377, 9.371, 18.686], [10.11, 2.104, 22.412], [6.114, 5.598, 23.999], [3.448, 0.351, 22.892], [4.861, 2.107, 22.413], [10.294, 5.497, 20.193], [8.703, 7.349, 22.893], [5.031, 2.056, 20.387], [2.333, 5.599, 22.602], [6.248, 0.476, 20.232], [5.803, 8.884, 15.612], [8.725, 5.518, 18.847], [5.038, 2.242, 16.63], [10.069, 3.857, 24.369], [4.865, 9.097, 22.407], [2.332, 2.1, 22.602], [9.011, 0.281, 20.605], [8.981, 7.321, 20.75], [3.832, 3.834, 17.139], [11.468, 3.784, 20.487], [7.793, 0.197, 18.724], [6.252, 7.336, 20.574], [11.364, 9.099, 23.999], [4.872, 5.761, 20.28], [2.013, 7.347, 24.419], [2.008, 0.351, 24.421], [6.114, 2.1, 23.998], [3.336, 5.712, 18.968], [2.012, 3.847, 24.42], [5.99, 5.834, 18.501], [4.821, 7.35, 24.362], [5.074, 9.076, 20.326], [11.363, 2.1, 23.996], [7.624, 7.261, 19.064], [8.572, 10.239, 16.532], [10.211, 2.102, 20.27], [7.588, 9.098, 22.6], [10.111, 5.601, 22.411], [5.34, 2.45, 14.661], [-0.413, 1.303, 14.385], [2.955, 4.678, 13.883], [5.08, 9.555, 17.044], [8.694, 2.09, 18.768], [6.655, 3.348, 17.186], [11.436, 5.24, 18.434], [11.4, 7.25, 19.973], [9.014, 8.229, 14.416], [6.163, 3.707, 20.148], [1.224, 1.955, 18.711], [4.387, 5.824, 16.961], [9.176, 8.461, 16.349], [2.627, 8.876, 14.629], [3.898, 9.783, 18.842], [7.497, 4.887, 14.354], [2.353, 0.401, 19.282], [2.072, 0.649, 13.091], [7.997, 7.3, 16.999], [3.772, 7.478, 20.77]]}, "run_times": ["melt and quench of 2 cells with the learned potential PET-MAD, 64 runs (164 atoms): 2,175 to 7,073 s each on 4 vCPUs (AMD EPYC, Intel Xeon).", "r²SCAN relaxation, 127 runs (164 atoms): 113 to 1,420 s each on 16 vCPUs (AMD EPYC, Intel Xeon).", "HSE06 single point, 4 runs (164 atoms): 481 to 994 s each on 16 vCPUs (AMD EPYC, Intel Xeon)."]}